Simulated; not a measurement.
{"formula": "Li2GeO3", "space_group": "Cmc2_1", "property": "surface energy and band edges", "of": {"face": "(1 1 0)", "termination": "LiO, with LiGeO at 1.45 Å beneath it as cut"}, "method": {"name": "r²SCAN on a slab, with HSE06 for the band edges that are marked so", "program": "dft", "known_error": "In our tests on ten faces, ionisation energies were on average 0.4 eV off in HSE06 and 0.8 in r²SCAN, and up to 1.1 and 1.7 too low (MgO), and seven faces' affinities 0.3 and 0.4 eV off on average, and up to 0.9 and 1.2; the surface energy is untested."}, "notes": ["The band edges are the crystal's own, and leave out the face's states in the gap.", "The cut parts a slightly buckled plane of atoms, and a face that ends in the whole plane can have very different values.", "The cut breaks 22.4 Li–O (1.93 to 2.13 Å) bonds per nm², for the two new faces together.", "The slab is bare and stoichiometric. A learned potential (PET-OMat) chose its cut and starting positions, from which r²SCAN relaxed it, with its middle held. A reconstruction may have been missed.", "The remaining notes are on the crystal's structure and ground state.", "The gap in r²SCAN is typically 20 to 30% too narrow, by our tests."], "caution": "The crystal's structure or ground state is in some doubt; see the notes after the results.", "structure": {"cell": {"a": 9.583, "b": 5.449, "c": 4.852}, "sites": [["Li", "8b", 0.1755, 0.158, 0], ["Ge", "4a", 0, 0.3209, 0.4912], ["O", "4a", 0, 0.3655, 0.8621], ["O", "8b", 0.1532, 0.1813, 0.3974]], "relaxed_in": "r²SCAN", "starting_structure": "a measured one from the Crystallography Open Database", "slab": {"atoms": 60, "thickness_A": 23.7, "surface_cell": {"a": 4.85, "b": 5.51, "gamma": 90.0}}}, "values": {"surface_energy_J_per_m2": 1.0, "ionisation_energy_eV": 6.7, "electron_affinity_eV": 2.22, "ionisation_energy_hse06_eV": 7.59, "electron_affinity_hse06_eV": 1.92, "gap_at_face_eV": 4.05, "filled_surface_states_above_valence_top_eV": 0.43, "tensile_surface_stress_averaged_over_directions_N_per_m": 0.0, "outer_atoms_move_out_from_slab_middle_A": {"O": 0.06, "Li": 0.02}}, "ground_state": {"method": "r²SCAN", "program": "dft", "energy_above_hull_meV_per_atom": 5, "magnetic_order": "none"}, "notes_on_the_results": {"notes": ["The remaining notes are on the crystal's structure and ground state.", "The crystal lies 5 meV per atom above another structure of this formula, one built by analogy with a form of Li₂SnO₃, in space group C2/c."]}, "run_times": {"this_property": ["The learned potential PET-OMat, first guess at the structure, which DFT may not use (12 atoms): 8 s on 4 vCPUs (Intel Xeon).", "The learned potential PET-OMat, screening and relaxations of candidate slabs, 3 runs (at most 128 atoms): from 2.1 min (1 face) to 9.7 min (12 faces) on 16 vCPUs (AMD EPYC), summing to 14 min.", "r²SCAN relaxation in a fixed cell (36 atoms, 12 k-points, cell with vacuum, 5 steps): 27 s on 4 vCPUs (AMD EPYC 9R45).", "r²SCAN relaxation in a fixed cell, 5 runs (cell with vacuum): from 16 s (36 atoms, 12 k-points, 5 steps) to 25 s (72 atoms, 8 k-points, 5 steps) on 16 vCPUs (AMD EPYC), summing to 99 s.", "r²SCAN single point, 7 runs: from 10 s (12 atoms, 120 k-points) to 48 s (36 atoms, 20 k-points, cell with vacuum) on 4 vCPUs, summing to 2.4 min.", "r²SCAN single point, 5 runs (cell with vacuum): from 14 s (36 atoms, 20 k-points) to 26 s (72 atoms, 15 k-points) on 16 vCPUs (AMD EPYC), summing to 98 s.", "r²SCAN single point with band energies, 3 runs (cell with vacuum): from 45 s to 46 s (both of those: 60 atoms, 20 k-points, bands at 28 k-points) on 16 vCPUs (AMD EPYC), summing to 2.3 min.", "r²SCAN single point with band energies, 2 runs (12 atoms, bands at 1 k-point): 7 s (64 k-points) and 8 s (48 k-points) on 4 vCPUs (AMD EPYC).", "HSE06 single point with band energies (12 atoms, 48 k-points, bands at 3 k-points): 14 s on 16 vCPUs (AMD EPYC).", "HSE06 single point, 3 runs (cell with vacuum): from 25 s (36 atoms, 9 k-points) to 57 s (48 atoms, 6 k-points) on 16 vCPUs (AMD EPYC), summing to 1.9 min.", "Together these used 6.0 vCPU-hours.", "These runs were for 3 cuts of its faces together."]}}